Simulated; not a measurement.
{"step": "Rh(C2H4)2(acac)* → Rh(C2H4)2* + acac*", "covered_by": "B*, 37 in the cell, or 23.5 a nm²", "abbreviations": {"acac": "acetylacetonate, C5H7O2"}, "face": "Rh(111)", "about": "Part of a network of reactions for the thermal atomic layer deposition of Rh on itself. The slab was cut from the crystal at rev-vdW-DF2's lattice (a = 3.811 Å), and is 6.6 Å thick, with its lowest 50% of atoms held. In rev-vdW-DF2's tests of this slab with Cl, CO and an adatom, a finer k-mesh than the energies' moved an energy of adsorption by up to 0.01 eV (0.6%), a wider cell (where the site was the same) by 0.04 eV (2.1%), and more held layers by 0.06 eV (3.0%), where the percentages are of those energies' mean size. The clean slab has no moment in rev-vdW-DF2, but r²SCAN+rVV10 has a magnetic state that is 3 meV an atom lower, which isn't used.", "method": "Plane-wave PAW DFT in our DFT code. rev-vdW-DF2 made the structures and vibrations, from starts that learned potentials proposed, and r²SCAN+rVV10, optB88-vdW and RPBE are single points on those structures. optB88-vdW is close kin to rev-vdW-DF2, so their agreement shows little. RPBE has no dispersion, so it binds large fragments too weakly, to the slab and to each other. A star marks what is adsorbed. Energies are electronic, with no zero-point energy unless they say so. PET-MAD ran with D3 dispersion. The slab is Rh100, with its lowest 50 atoms held, in a cell of 1.57 nm² by 27.5 Å, with a dipole correction. Its k-mesh is 2×2 shifted for structures and 3×3 for energies, which are extrapolated from a Gaussian smearing of 0.2 eV. Each energy had a search for lower electronic states. rev-vdW-DF2's also tested for a magnet, and the other methods have spin only where it found one. In a bond or a structure the slab's atoms are marked (s) and the layer's (l), and z is from the slab's highest atom under the layer alone. Atoms count as bonded within 1.22 times the sum of their covalent radii plus 0.1 Å, and hollows of different stacking aren't told apart. Wavenumbers are with the slab held still, so by the reduced mass the stretch of a bond to one of its atoms is too low, by up to about half where that atom is much the lighter. The layer is held still too, so the stretch of a heavy atom's bond to one of its light atoms can be several times too low. The layer serves as the surface. Its atoms stay near their places in the lowest arrangement found in which all touch the slab, and none of the slab's moves by over about 1.8 Å. Each energy is taken against that layer alone. Whatever the equation names is added to the whole layer. Whether such a layer would form, or last at a process's temperature, isn't tested here. Each reactant and product is at its lowest found, in a cell of its own with the whole layer.", "the_layer_alone_in_rev-vdW-DF2": {"copies_by_their_bonds": {"B to 3 Rh": 19, "B to 2 Rh": 11, "B to 1 Rh": 7}, "contacts_of_bonding_length_between_copies": {"B–B": 61}}, "search": "The learned potential PET-MAD began 32 scans, and refined the lowest. DFT tried 3 of its lowest paths, and a lower one may exist. Moves between sites are taken to be faster than the step.", "known_errors": ["Against 15 barriers of small molecules on Ru, Rh, Ir and NiAl, derived from measurements (three are those of functionals that match molecular beams, one of them RPBE), the mean absolute error was 0.41 eV (46% of the mean size) in rev-vdW-DF2, 0.50 (55%) in r²SCAN+rVV10, 0.35 (39%) in optB88-vdW and 0.16 (18%) in RPBE. On average rev-vdW-DF2 put the 7 from the gas 0.56 eV (77%) too low, the 5 splittings on the surface 0.29 eV (31%) too low and the 3 recombinations 0.28 eV (22%) too high. In rev-vdW-DF2, 29 differences between them of over 0.2 eV (0.87 on average) were 58% off, and 86% had the right sign. So rev-vdW-DF2 missed our pass mark (0.2 eV and 25%, with differences under 50% off and 85% right in sign). RPBE met it. Trends between faces are barely tested. No measured case had a halogen, a precursor or a large ligand, or was on Mo or a silicide.", "In all 26 whole reactions that were checked against tabulated enthalpies (of metal halides, carbonyls and RuO₄), all four methods put the way from the gaseous precursor to the film too far uphill, by a mean 1.6 to 1.9 eV a molecule (47% to 57% of the mean size). Their spread doesn't show this error, and how it's shared among the steps is unknown.", "That check is of clean faces. Among spectators only two values were checked, water's binding among O on Ru and CO's barrier to burning among O on Rh (with 0.44 of a layer, against the measured 0.5), and the mean absolute error was 0.18 eV (20% of the mean size) in rev-vdW-DF2, 0.33 (37%) in r²SCAN+rVV10, 0.18 (21%) in optB88-vdW and 0.27 (30%) in RPBE. These are too few for a pass.", "A lower arrangement may exist. A fragment that is no step's reactant has seldom had such a start.", "Of 161 random states and tops on covered faces, a search twice as long from another seed found one lower by over 0.1 eV for 29 (18%), by 1.12 eV at most, and only a higher one for 25. It found one for 1 of the 2 that had none.", "In 14 random cases with no spin in the narrower cells, VASP's r²SCAN+rVV10 gave the saddles' heights over their two ends within 0.008 eV of this program's on average (1.0% of their mean size), and 0.04 eV at worst."], "outcome": "The top is a saddle that was converged on DFT's forces, with a negative curvature along its mode. DFT relaxations from its two sides gave the structures before and after it. Those could stop at 0.05 eV/Å, so either may be a shelf and no true minimum. It's the highest point of a path of several stages, not all of which DFT followed. The reactants are still whole on both sides of this saddle, so it only changes how they're bound. A further search went on from there towards the products, and its top lies 0.17 eV lower in rev-vdW-DF2.", "top_above_the_free_molecule_eV": {"covered": {"rev-vdW-DF2": -1.72, "r²SCAN+rVV10": -1.72, "optB88-vdW": -1.73, "RPBE": 0.29, "range": "2.02 eV, 148% of their mean size (0.01 eV without RPBE)", "signs": "differ, but only by RPBE's"}, "clean": {"rev-vdW-DF2": -2.02, "r²SCAN+rVV10": -2.56, "optB88-vdW": -2.03, "RPBE": 0.85}}, "rise_of_the_top_from_the_clean_face_eV": {"rev-vdW-DF2": 0.3, "r²SCAN+rVV10": 0.84, "optB88-vdW": 0.3, "RPBE": -0.56, "range": "1.40 eV, 280% of their mean size (0.54 eV without RPBE)", "signs": "differ, but only by RPBE's"}, "in_rev-vdW-DF2": {"apart": {}, "along_the_path": {"before": {"eV_against_the_top_on_the_structures_mesh": -1.11, "parting_Rh1–O19_Å": 2.37, "bonded": "Rh to 4 B; C to 1 B"}, "top": {"eV_against_the_top_on_the_structures_mesh": 0.0, "parting_Rh1–O19_Å": 2.46, "bonded": "Rh to 3 B; C to 1 B"}, "after": {"eV_against_the_top_on_the_structures_mesh": -0.52, "parting_Rh1–O19_Å": 2.38, "bonded": "Rh to 4 B; C to 1 B; O to 1 B"}}, "at_the_top": {"bonds_to_the_slab_Å": {"Rh1–B(l)": [2.15, 2.16, 2.17], "C20–B(l)": [1.63]}, "own_bonds_Å": {"Rh1–C2": 2.25, "Rh1–C5": 2.22, "C2–C5": 1.39, "Rh1–C8": 2.27, "Rh1–C11": 2.34, "C8–C11": 1.38, "C14–C18": 1.5, "C18–O19": 1.24, "C18–C20": 1.5, "C20–C22": 1.51, "C22–C23": 1.5, "C22–O27": 1.24}, "bader_charge_e": -0.28, "bader_charges_e": {"Rh1": 0.29, "C2": -0.08, "C5": -0.07, "C8": -0.1, "C11": -0.09, "C14": -0.01, "C18": 0.92, "O19": -1.14, "C20": -0.48, "C22": 0.91, "C23": 0.0, "O27": -1.08}, "work_function_eV": {"the_layer_alone": 5.3, "with_it": 4.09}, "structure_Å": "Rh1 0.00 0.00 3.43; C2 -2.01 0.47 4.33; H3 -2.73 -0.23 3.92; H4 -1.88 0.46 5.41; C5 -1.58 1.55 3.57; H6 -1.97 1.71 2.56; H7 -1.13 2.44 4.03; C8 0.71 0.84 5.42; H9 0.30 1.84 5.55; H10 0.35 0.07 6.11; C11 1.86 0.64 4.70; H12 2.37 1.49 4.22; H13 2.44 -0.27 4.76; C14 -1.37 -4.14 5.01; H15 -1.69 -4.70 4.11; H16 -1.01 -4.87 5.74; H17 -2.22 -3.58 5.42; C18 -0.27 -3.18 4.63; O19 -0.37 -1.97 4.86; C20 0.89 -3.77 3.88; H21 1.02 -4.83 4.18; C22 2.16 -2.98 4.02; C23 3.15 -3.34 5.09; H24 4.01 -2.67 5.07; H25 3.49 -4.38 4.92; H26 2.65 -3.32 6.08; O27 2.39 -2.05 3.25; B(l) 0.47 -0.40 1.35; B(l) 0.91 1.26 1.94; B(l) -1.10 -1.16 1.97; B(l) 0.54 -3.64 2.29"}}, "notes": ["In rev-vdW-DF2 the minimum just before the top lies 0.76 eV below the lowest state that the reactant's own search found, so no energy or rate is taken from that state."], "notes_on_the_results": {"doubts": ["The top moves an atom of the slab or the layer by 0.8 Å, so it doesn't simply lie on the face as that was cut."]}, "run_times": ["a search for a fragment's layers with the learned potential PET-MAD (137 atoms): 9,647 s on 16 vCPUs (Intel Xeon).", "anneals by molecular dynamics, and relaxations with a learned potential, and not DFT (137 atoms): 132 s on one shared H100.", "relaxations with a learned potential, and not DFT (137 atoms): 2 s on one shared H100.", "rev-vdW-DF2 relaxation of a slab in our DFT code, 5 runs (137 atoms): 223 to 568 s each on 16 vCPUs (AMD EPYC, Intel Xeon).", "rev-vdW-DF2 single point on a slab in our DFT code, with a search for lower electronic states, 2 runs (137 atoms): 65 to 3,332 s each on 16 vCPUs (AMD EPYC, Intel Xeon).", "a search for a fragment's poses with the learned potential PET-MAD (164 atoms): 4,390 s on 16 vCPUs (Intel Xeon).", "a search for a step's saddles with the learned potential PET-MAD, 2 runs (164 atoms): 1,242 to 5,307 s each on 16 vCPUs (AMD EPYC, Intel Xeon).", "rev-vdW-DF2 search for a saddle and its ends in our DFT code, with the learned potential PET-MAD choosing the steps, 2 runs (164 atoms): 6,125 to 6,639 s each on 16 vCPUs (Intel Xeon).", "a run of our DFT code that needed more memory, 2 runs (137 to 164 atoms): 454 to 1,018 s each on 16 vCPUs (AMD EPYC).", "rev-vdW-DF2 single point on a slab in our DFT code, with a search for lower electronic states, 2 runs (137 to 164 atoms): 461 to 635 s each on 32 vCPUs (AMD EPYC).", "r²SCAN+rVV10 single point on a slab in our DFT code, with a search for lower electronic states, 2 runs (137 to 164 atoms): 517 to 564 s each on 16 vCPUs (AMD EPYC, Intel Xeon).", "optB88-vdW single point on a slab in our DFT code, with a search for lower electronic states, 2 runs (137 to 164 atoms): 166 to 504 s each on 16 vCPUs (AMD EPYC, Intel Xeon).", "RPBE single point on a slab in our DFT code, with a search for lower electronic states, 2 runs (137 to 164 atoms): 116 to 152 s each on 16 vCPUs (AMD EPYC).", "rev-vdW-DF2 force constants of an adsorbate by finite differences in our DFT code, 5 runs (164 atoms): 1,276 to 3,694 s each on 16 vCPUs (AMD EPYC, Intel Xeon)."]}